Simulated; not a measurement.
{"formula": "TlCdVBr6", "space_group": "C2", "property": "relaxed structure and formation energy", "method": {"name": "r²SCAN+U+rVV10 (U = 1 eV on V)", "program": "our DFT code", "known_error": "On oxides and halides with a U in our tests, it missed measured formation enthalpies by 0.03 eV per atom and volumes by 2% on average. Its competing phases and elements may have used any of our builds. Put on one zero, their energies agreed within 0.13 meV per atom in nine of ten, but about one magnetic run in fifty ended in another state."}, "notes": ["A learned potential took the relaxation's first steps, and DFT finished it. No distortion of lower symmetry was looked for, except any that an order of spins or orbitals brings, so the crystal may be unstable against one.", "The values with spin–orbit coupling rest on a further run, with no atom moved and the spins started along c. All the others leave it out. In our tests on six compounds, our DFT code and VASP differed by 0.01 eV per atom on average in the coupling's effect on the formation energy.", "The hull is built from a list of measured and predicted phases of these elements, in the same method. Most of those were relaxed by a learned potential and then loosely by DFT, which in a few left the potential's cell as it was.", "The energies of the metals with a U, and of O₂, F₂ and Cl₂, each have a shift that is fitted to measured formation enthalpies.", "A label such as Br1 counts that element's sites, in the structure's order.", "Our list of phases has no other structure of this formula, so none was compared.", "Its gap is called direct or indirect in the zone of the magnetic cell, which is twice as large as the crystal's primitive cell and folds its bands.", "In our tests on five chlorides and bromides, the gap in r²SCAN with a U was up to 1.5 eV too narrow.", "r²SCAN+U+rVV10 can choose the wrong magnetic order, or give one to a crystal that really has none.", "With a U, an order of the d orbitals can distort a crystal far more than it really does."], "caution": "Some of these results are doubtful; see the notes after them.", "values": {"formation_energy_eV_per_atom": -0.99, "energy_above_hull_meV_per_atom": 50, "band_gap_eV": 1.22, "gap_is_direct": false, "least_direct_gap_eV": 1.29, "density_g_per_cm3": 4.9, "volume_Å3_per_atom": 31.93, "magnetic_order": "antiferromagnetic", "kind_of_order_is_decided_in_this_method": true, "net_moment_μB_per_formula_unit": 0.0, "formation_energy_with_spin_orbit_eV_per_atom": -0.967, "band_gap_with_spin_orbit_eV": 1.14, "dimensions_of_bonding": 3, "is_polar": true, "nearest_neighbours_Å": {"V–Br": 2.54, "Cd–Br": 2.75, "Tl–Br": 3.23}, "neighbours": {"Tl": "6 Br (4 at 3.23 and 2 at 3.26 Å) [TlBr₆ octahedron, angles 87 to 97°]", "Cd": "6 Br (2 at 2.75, 2 at 2.76 and 2 at 2.78 Å) [CdBr₆ octahedron, angles 78 to 98°]", "V": "6 Br (2 at 2.54, 2 at 2.57 and 2 at 2.58 Å) [VBr₆ octahedron, angles 85 to 98°]", "Br1": "1 V at 2.57 Å, 1 Cd at 2.76 Å (V–Br–Cd 98°) and 1 Tl at 3.23 Å", "Br2": "1 V at 2.54 Å, 1 Cd at 2.78 Å (V–Br–Cd 97°) and 1 Tl at 3.26 Å", "Br3": "1 V at 2.58 Å, 1 Cd at 2.75 Å (V–Br–Cd 97°) and 1 Tl at 3.23 Å"}, "shortest_distances_of_other_pairs_Å": {"Cd–V": 3.99}, "lowest_mixture_of_other_formulas": [{"formula": "TlCdBr3", "space_group": "Pnma", "share_of_atoms": 0.556, "formation_energy_eV_per_atom": -1.033, "structure_is_from": "the Materials Project"}, {"formula": "VBr3", "space_group": "P-1", "share_of_atoms": 0.444, "formation_energy_eV_per_atom": -1.048, "structure_is_by_analogy": true}], "energy_above_that_mixture_meV_per_atom": 50}, "structure": {"cell": {"a": 6.933, "b": 11.998, "c": 6.909, "beta": 90.75}, "sites": [["Tl", "2a", 0, 0, 0], ["Cd", "2b", 0, 0.3322, 0.5], ["V", "2b", 0, 0.6676, 0.5], ["Br", "4c", 0.1212, 0.5101, 0.7225], ["Br", "4c", 0.1705, 0.806, 0.7207], ["Br", "4c", 0.2021, 0.179, 0.718]], "relaxed_in": "r²SCAN+U+rVV10 (U = 1 eV on V)", "before_relaxation": {"source": "a calculated one from the Alexandria database", "space_group": "P312", "cell": {"a": 7.03, "c": 7.172}, "sites": [["Tl", "1a", 0, 0, 0], ["Cd", "1d", "1/3", "2/3", 0.5], ["V", "1f", "2/3", "1/3", 0.5], ["Br", "6l", 0.3858, 0.0266, 0.2895]]}}, "notes_on_the_results": {"notes": ["The lowest orders that were compared lie within 1 meV per magnetic atom of each other, so in this method the crystal would order only below about 10 K, if at all, unless other pairs of spins couple more strongly.", "The crystal's relaxation began in space group P312 with 9 atoms in the primitive cell, and didn't keep that symmetry.", "Through its 6 Br, Tl shares corners with 6 Cd and 6 V. Through its 6 Br, Cd shares edges with 3 V, and corners with 6 Tl. Through its 6 Br, V shares edges with 3 Cd, and corners with 6 Tl.", "The formation energy is relative to hcp Tl, hcp Cd, V's fitted energy and solid Br₂.", "Occupations of the d shells' natural orbitals, out of 1 for each spin, with U = 1 eV on V: V, majority 0.99 × 2, 0.33, 0.30, 0.15 and minority 0.24, 0.23, 0.09, 0.06 × 2.", "The electrons with a U may settle in several states, and this is the lowest that a search found in this cell. The orbitals with a U have less symmetry than the starting structure, and the atoms were free to follow."]}, "run_times": {"relaxation_and_ground_state": ["The learned potential PET-OMat, first guess at the structure, which DFT may not use (9 atoms): 7 s on 4 vCPUs (Intel Xeon).", "Our DFT code, r²SCAN+U+rVV10 single point (9 atoms, 4×4×4 k-mesh, spin-polarised): 83 s on 4 vCPUs (Intel Xeon).", "Our DFT code, r²SCAN+U+rVV10 search for the lowest filling of the orbitals, 3 runs (spin-polarised, light settings): from 2.0 min (18 atoms, 9 k-points) to 5.3 min (9 atoms, 12 k-points) on 4 vCPUs (Intel Xeon), summing to 9.9 min.", "Our DFT code, r²SCAN+U+rVV10 single point, 14 runs: from 18 s (9 atoms, 32 k-points, spin-polarised) to 81 s (9 atoms, 4×4×4 k-mesh, spin-polarised) on 4 vCPUs (Intel Xeon), summing to 11 min.", "Our DFT code, r²SCAN+U+rVV10 single point, 5 runs (18 atoms, spin-polarised, light settings): from 6 s (20 k-points) to 25 s (18 k-points) on 16 vCPUs, summing to 79 s.", "Our DFT code, r²SCAN+U+rVV10 relaxation, 6 runs (spin-polarised): from 11 s (9 atoms, 128 k-points, 2 steps) to 2.0 min (9 atoms, 4×4×4 k-mesh, 9 steps) on 16 vCPUs, summing to 4.7 min.", "Our DFT code, r²SCAN+U+rVV10 single point with band energies, 4 runs (18 atoms, spin-polarised): from 8 s (12 k-points, bands at 13 k-points) to 83 s (80 k-points, bands at 44 k-points) on 16 vCPUs, summing to 3.4 min.", "Our DFT code, r²SCAN+U+rVV10+SOC single point with band energies (18 atoms, 12 k-points, bands at 13 k-points): 74 s on 16 vCPUs (Intel Xeon).", "Together these used 4.3 vCPU-hours."]}}